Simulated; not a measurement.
{"formula": "LiTiO2", "space_group": "Fddd", "property": "band gap and magnetic moments under pressure", "method": {"name": "r²SCAN+U (U = 1.4 eV on Ti), from cells of slightly less and more volume with the shape and atoms relaxed, at 0 K", "program": "dft", "known_error": "In our tests of r²SCAN on nine mostly stiff crystals without moments, the gap's dE/d ln V was on average 1.0 eV from the measured one and its dE/dP 7 meV per GPa, though a soft crystal's error per GPa can be many times that, and those tests say nothing of a magnet's slopes."}, "notes": ["The remaining notes are on the crystal's structure and ground state.", "r²SCAN+U can choose the wrong magnetic order, or give one to a crystal that really has none.", "A U can give moments to a compound with one d electron that really has none, as it does the metal SrVO₃, and VO₂, whose ions really pair.", "With a U, an order of the d orbitals can distort a crystal far more than it really does."], "structure": {"origin_choice": 2, "cell": {"a": 5.734, "b": 5.816, "c": 8.749}, "sites": [["Li", "8a", 0.125, 0.125, 0.125], ["Ti", "8b", 0.125, 0.125, 0.625], ["O", "16g", 0.125, 0.125, 0.3836]], "relaxed_in": "r²SCAN+U (U = 1.4 eV on Ti)", "starting_structure": "a calculated one from the Materials Project"}, "values": {"gap_slope_with_pressure_meV_per_GPa": -49.5, "gap_slope_with_log_volume_eV": 6.04, "least_direct_gap_slope_with_log_volume_eV": 6.04, "log_moment_slope_with_log_volume": 0.81, "hydrostatic_bulk_modulus_GPa": 122}, "ground_state": {"method": "r²SCAN+U", "program": "dft", "energy_above_hull_meV_per_atom": 7, "band_gap_eV": 0.26, "magnetic_order": "antiferromagnetic"}, "notes_on_the_results": {"notes": ["With 1% less and more volume (steps of 0.01 in ln V), and the shape and atoms relaxed, in the same magnetic order, the pressure changes by +1.25 and −1.19 GPa, which is a bulk modulus of 122 GPa. Each 1% of volume changes a by 0.16%, b by 0.20% and c by 0.64%.", "The r²SCAN+U gap changes by −61 meV when squeezed and by +60 meV when stretched, so dE/d ln V is 6.04 eV and dE/dP is −49.5 meV per GPa.", "The gap stays direct, so the least direct gap has nearly the same slope.", "The integral of the spin density's size, which is 0.23 μB per atom, changes by −0.84% when squeezed and by +0.79% when stretched, so d ln m/d ln V is 0.81.", "The remaining notes are on the crystal's structure and ground state.", "The crystal's relaxation began in space group I4_1/amd with 8 atoms in the primitive cell, and didn't keep that symmetry.", "The crystal lies 7 meV per atom above another structure of this formula, one from the Materials Project in space group C2/c."]}, "run_times": {"this_property": ["r²SCAN+U relaxation in a fixed cell, 7 runs (16 atoms, 280 k-points, spin-polarised): from 15 s (1 step) to 23 s (3 steps) on 16 vCPUs (AMD EPYC), summing to 2.2 min.", "r²SCAN+U single point with band energies, 2 runs (16 atoms, 280 k-points, spin-polarised): 17 s (bands at 218 k-points) and 21 s (bands at 246 k-points) on 16 vCPUs (AMD EPYC).", "Together these used 45 vCPU-minutes."]}}